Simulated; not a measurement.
{"formula": "CsKPdTe2", "space_group": "Imm2", "property": "relaxed structure and formation energy", "method": {"name": "r²SCAN+rVV10", "program": "dft"}, "notes": ["A learned potential took the relaxation's first steps, and DFT finished it. No distortion of lower symmetry was looked for, except any that an order of spins or orbitals brings, so the crystal may be unstable against one.", "The values with spin–orbit coupling rest on a further run, with no atom moved. All the others leave it out.", "The hull is built from a list of measured and predicted phases of these elements, in the same method. Most of those were relaxed by a learned potential and then loosely by DFT, which in a few left the potential's cell as it was.", "In our tests the cohesive energies of 22 transition metals missed by 0.4 eV per atom on average, and a compound carries its elements' errors in proportion.", "Our list of phases has no other structure of this formula, so none was compared.", "Without spin–orbit coupling, a narrow gap in r²SCAN+rVV10 of a compound of Sb, Te, Hg or Tl can be too wide as well as too narrow."], "structure": {"cell": {"a": 4.038, "b": 8.17, "c": 10.712}, "sites": [["Cs", "2a", 0, 0, 0], ["K", "2a", 0, 0, 0.3978], ["Pd", "2b", 0, 0.5, 0.1945], ["Te", "4d", 0, 0.2125, 0.6938]], "relaxed_in": "r²SCAN+rVV10", "before_relaxation": {"source": "a calculated one from the Open Quantum Materials Database", "space_group": "Imm2", "cell": {"a": 4.11, "b": 8.174, "c": 10.924}, "sites": [["Cs", "2a", 0, 0, 0], ["K", "2a", 0, 0, 0.4008], ["Pd", "2b", 0, 0.5, 0.1951], ["Te", "4d", 0, 0.2121, 0.6951]]}}, "values": {"formation_energy_eV_per_atom": -0.932, "energy_above_hull_meV_per_atom": 21, "cohesive_energy_eV_per_atom": 3.16, "band_gap_eV": 0.81, "gap_is_direct": false, "least_direct_gap_eV": 1.48, "density_g_per_cm3": 5.02, "volume_Å3_per_atom": 35.33, "magnetic_order": "none", "formation_energy_with_spin_orbit_eV_per_atom": -0.925, "band_gap_with_spin_orbit_eV": 0.72, "least_direct_gap_with_spin_orbit_eV": 1.37, "dimensions_of_bonding": 3, "is_polar": true, "nearest_neighbours_Å": {"Pd–Te": 2.66, "K–Te": 3.61, "Cs–Te": 3.71}, "neighbours": {"Cs": "6 Te (2 at 3.71 and 4 at 3.73 Å)", "K": "6 Te (2 at 3.61 and 4 at 3.79 Å) and 2 Pd at 3.76 Å", "Pd": "4 Te at 2.66 Å [PdTe₄ square, angles 81 to 99°]", "Te": "2 Pd at 2.66 Å (99° apart), 3 K (1 at 3.61 and 2 at 3.79 Å) and 3 Cs (1 at 3.71 and 2 at 3.73 Å)"}, "shortest_distances_of_other_pairs_Å": {"Cs–Pd": 3.85}, "lowest_mixture_of_other_formulas": [{"formula": "Cs2PdTe2", "space_group": "Immm", "share_of_atoms": 0.5, "formation_energy_eV_per_atom": -0.978, "structure_is_by_analogy": true}, {"formula": "K2PdTe2", "space_group": "Immm", "share_of_atoms": 0.5, "formation_energy_eV_per_atom": -0.928, "structure_is_from": "the Materials Project"}], "energy_above_that_mixture_meV_per_atom": 21}, "notes_on_the_results": {"notes": ["Through its 4 Te, Pd shares edges with 2 Pd. That count leaves out Cs and K.", "The formation energy is relative to bcc Cs, bcc K, fcc Pd (ferromagnetic in r²SCAN+rVV10, unlike the real metal; the moments lower that metal by about 10 meV per Pd atom) and trigonal Te.", "No moments survive from a start with parallel spins.", "The band gap is indirect, from Γ to a point near k = (0.27, 0.52, 0). The least direct gap lies at a point near k = (0.25, 0.5, 0). Here k is in the reciprocal axes of the conventional cell."], "on_the_method": {"known_error": "On compounds with a large volume per atom in our tests, it missed measured formation enthalpies by 0.06 eV per atom and volumes by 1.7% on average. Its competing phases and elements may have used any of our builds. Put on one zero, their energies agreed within 0.13 meV per atom in nine of ten, but about one magnetic run in fifty ended in another state."}}, "run_times": {"relaxation_and_ground_state": ["The learned potential PET-MAD, first guess at the structure, which DFT may not use (5 atoms): 11 s on 4 vCPUs (AMD EPYC).", "r²SCAN+rVV10 single point, 2 runs (5 atoms, 72 k-points): 5 s and 8 s (spin-polarised) on 4 vCPUs.", "r²SCAN+rVV10 relaxation (5 atoms, 72 k-points, 7 steps): 17 s on 4 vCPUs (Intel Xeon).", "r²SCAN+rVV10 relaxation (5 atoms, 288 k-points, 4 steps): 5 s on 16 vCPUs (AMD EPYC).", "r²SCAN+rVV10 single point with band energies, 3 runs (5 atoms, 135 k-points): from 6 s (bands at 31 k-points) to 14 s (bands at 149 k-points) on 4 vCPUs, summing to 31 s.", "r²SCAN+rVV10+SOC single point with band energies (5 atoms, 72 k-points, bands at 13 k-points): 11 s on 16 vCPUs (Intel Xeon).", "Together these used 9.1 vCPU-minutes."]}}